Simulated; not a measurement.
{"formula": "S", "space_group": "C222_1", "property": "relaxed structure and formation energy", "method": {"name": "r²SCAN+rVV10", "program": "dft", "known_error": "On crystals of molecules or chains in our tests, it missed measured formation enthalpies by 0.07 eV per atom and volumes by 3% on average. Its competing phases and elements may have used any of our builds. Put on one zero, their energies agreed within 0.13 meV per atom in nine of ten, but about one magnetic run in fifty ended in another state."}, "notes": ["The hull is built from a list of measured and predicted phases of these elements, in the same method. Most of those were relaxed by a learned potential and then loosely by DFT, which in a few left the potential's cell as it was.", "The gap in r²SCAN+rVV10 is typically 20 to 30% too narrow, by our tests."], "structure": {"cell": {"a": 5.243, "b": 7.916, "c": 4.771}, "sites": [["S", "8c", 0.1697, 0.0977, 0.1583]], "relaxed_in": "r²SCAN+rVV10", "before_relaxation": {"source": "a calculated one from the Alexandria database", "space_group": "C222_1", "cell": {"a": 5.764, "b": 9.184, "c": 5.157}, "sites": [["S", "8c", 0.1417, 0.0863, 0.1305]]}}, "values": {"formation_energy_eV_per_atom": 0.029, "energy_above_hull_meV_per_atom": 29, "cohesive_energy_eV_per_atom": 3.05, "band_gap_eV": 1.83, "gap_is_direct": false, "least_direct_gap_eV": 2.02, "density_g_per_cm3": 2.15, "volume_Å3_per_atom": 24.75, "magnetic_order": "none", "dimensions_of_bonding": 1, "is_polar": false, "nearest_neighbours_Å": {"S–S": 1.98}, "neighbours": {"S": "2 S at 1.98 and 2.16 Å (108° apart)"}}, "measured": ["Measured on S (orthorhombic, Fddd): band gap 2.6 eV.", "Measured on S (Fddd): band gap 2.65 eV (298 K).", "Measured on S (Fddd): cohesive energy 277 kJ/mol.", "Measured on S (Fddd): cohesive energy 278.81 kJ/mol, or 2.8896 eV per atom (enthalpy of atomisation).", "Measured on S (Fddd): cohesive energy 2.88 eV per atom (heat of sublimation).", "Measured on S (rhombic α, Fddd): density 2.07 g/cm³ (293 K).", "Measured on S (octahedral (orthorhombic), Fddd): density 2.07 g/cm³ (273 K).", "Measured on S (monoclinic β, P21/c): formation enthalpy 0.3 kJ/mol (relative to rhombic sulfur).", "Measured on S (monoclinic, P21/c): formation enthalpy 0.3 kJ/mol (298 K, relative to rhombic S).", "Measured on S (β (monoclinic), P21/c): formation enthalpy 0.3 kJ/mol.", "Measured on S (Fddd): volume 25.76 Å³/atom (298 K, diffraction).", "Measured on S (Fddd): volume 26.15 Å³/atom (293 K, diffraction).", "Measured on S (Fddd): volume 25.32 Å³/atom (diffraction)."], "notes_on_the_results": {"notes": ["DFT reaches this structure both by itself and after a learned potential has taken the relaxation's first steps. No distortion of lower symmetry was looked for, except any that an order of spins or orbitals brings, so the crystal may be unstable against one.", "The strongest bonds, judged by their lengths, form chains, and the shortest contact between those is S–S at 3.49 Å.", "The formation energy is relative to orthorhombic S₈.", "Another structure of this formula, a measured one (COD 9011362) in space group Fddd, made of separate S₈ molecules, lies 29 meV per atom below the crystal. That structure has a formation energy of 0.000 eV per atom and 25.2 Å³ per atom, and is listed with 32 atoms in its primitive cell. On its own mesh of k-points, that structure's gap is 2.2 eV in r²SCAN+rVV10.", "No moments survive from a start with parallel spins.", "The band gap is indirect, from a point near k = (0.43, 0, 0) to Γ. The least direct gap lies at a point near k = (0.33, 0, 0). Here k is in the reciprocal axes of the conventional cell."]}, "run_times": {"relaxation_and_ground_state": ["The learned potential PET-MAD, first guess at the structure, which DFT may not use (4 atoms): 14 s on 4 vCPUs (AMD EPYC).", "r²SCAN+rVV10 single point, 2 runs (4 atoms, spin-polarised): 8 s (96 k-points) and 13 s (72 k-points) on 4 vCPUs (Intel Xeon).", "r²SCAN+rVV10 relaxation, 4 runs (4 atoms): from 11 s (48 k-points, 9 steps) to 16 s (96 k-points, 12 steps) on 4 vCPUs (Intel Xeon), summing to 52 s.", "r²SCAN+rVV10 single point with band energies, 3 runs (4 atoms, 90 k-points): from 6 s (bands at 17 k-points) to 11 s (bands at 109 k-points) on 4 vCPUs (Intel Xeon), summing to 25 s.", "Together these used 7.5 vCPU-minutes."]}}